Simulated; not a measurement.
{"formula": "MgF2", "space_group": "P4_2/mnm", "property": "core-level shift in X-ray photoemission", "of": {"line": "F 1s", "reference": "LiF, in space group 225"}, "method": {"name": "r²SCAN without spin–orbit coupling, with a core electron taken out of one atom in a supercell of 48 atoms, and the valence electrons relaxed (ΔSCF). Our own script subtracts the reference crystal's result", "program": "VASP 6.6.1, with our DFT code and pydefect 0.10.1 for a charged supercell's images", "known_error": "We have set no line of F against a measurement. Counted from the valence band's top, O's line in four ionic oxides came out 1.1 to 1.4 eV too high in our tests, and any such error in the reference's line makes this shift too low, unless this crystal shares it."}, "notes": ["The hole leaves the supercell charged. The screening part includes a correction of +1.32 eV for its periodic images, with the electrons' permittivity of 1.9 to 2.0 that our DFT code gives in r²SCAN.", "Counted from the valence band's top, as the known error's measurements of such crystals are too, a shift tells as much of that top as of the atom's charge. Counted from the Fermi level, as most spectra are, the line would lie higher by up to that top's real distance from the conduction band. The top is r²SCAN's, whose error differs between kinds of state, so a small shift between two crystals with unlike tops may be the functional's.", "The reference is counted from its valence band's top, so the shift is higher than it would be from its Fermi level, by up to its gap. The reference's hole is corrected for its periodic images, and that is subtracted with it.", "A positive shift is a higher binding energy than the reference's. The initial-state part is from the level's depth in the ground state, and the screening part is positive where the hole is screened less well than in the reference. Satellites, vibrations and surfaces are left out.", "The level's depth is from the crystal's own cell, and the screening part from two runs of the supercell with the same settings, with the hole and without. There the hole's atom is a species of its own, and the others may have softer PAW files.", "The reference was calculated at its measured structure.", "The remaining notes are on the crystal's structure and ground state.", "The gap of a halide in r²SCAN is typically 25 to 35% too narrow, by our tests."], "values": {"binding_energy_shift_eV": 0.5, "initial_state_part_eV": 0.37, "screening_part_eV": 0.14, "counted_from": "the valence band's top", "reference_counted_from": "the valence band's top"}, "structure": {"cell": {"a": 4.622, "c": 3.046}, "sites": [["Mg", "2a", 0, 0, 0], ["F", "4f", 0.303, 0.303, 0]], "relaxed_in": "r²SCAN", "starting_structure": "a calculated one from the Materials Project"}, "ground_state": {"method": "r²SCAN", "program": "our DFT code", "energy_above_hull_meV_per_atom": 0, "magnetic_order": "none"}, "notes_on_the_results": {"notes": ["Only the shift is given, since we have no measured line of the reference to set a scale.", "The remaining notes are on the crystal's structure and ground state.", "The crystal's relaxation began in space group Pnnm with 6 atoms in the primitive cell, and ended within 0.03 Å of the higher symmetry of space group P4_2/mnm."]}, "run_times": {"this_property": ["Our DFT code, r²SCAN DFPT permittivity and Born charges with their ground state, 2 runs (further k-points of its own for the field's response): 8 s (6 atoms, 128 k-points) and 19 s (2 atoms, 8×8×8 k-mesh) on 4 vCPUs.", "pydefect, image-charge correction, 2 runs: 2 s each on 4 vCPUs.", "Its runs, timed or not, include those on its reference."]}}